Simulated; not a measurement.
{"title": "Selective deposition: binding and first reactions of SiH₄ [silane] on bare Cu(111)", "notation": "A star marks what is bound to the surface.", "series": [{"series": "Selective deposition: SiH₄ [silane] on each surface", "what_changes": "the surface"}, {"series": "Selective deposition: each precursor on bare Cu(111)", "what_changes": "the precursor"}], "method": {"slab": "The slab was cut from the bulk crystal, with 4 atomic layers. The lowest 2 are held at the bulk's places. For this record DFT relaxed all but the 32 held atoms of the slab's 64 (Cu₆₄), in a periodic cell of 10.07 by 10.07 Å at 120° (0.88 nm²) that is 22.5 Å high.", "dft": "Plane-wave PAW DFT, with a cutoff of 510 eV (around which the plane waves fade out), a 4×4 mesh of k-points shifted from Γ by 0.5 and 0.5 of a step, Gaussian smearing of 0.2 eV and a dipole correction. Each gas is one molecule in a box, at the same cutoff. Structures were converged on r²SCAN+rVV10's own forces, to 0.03 eV/Å unless a doubt says otherwise, by our optimiser, in which a learned potential only chooses the next point. Each energy is then a single point with a search for lower electronic states, magnetic ones included. The values in optB88-vdW, rev-vdW-DF2 and RPBE are such single points on r²SCAN+rVV10's structures, and not those methods' own minima or saddles. RPBE has no dispersion term, so can put a state that dispersion binds, as it does a large adsorbed molecule, far too high.", "search_for_poses": "Poses of the whole molecule were proposed by the learned potential PET-MAD-S 1.6.0 and another learned potential, from 208 starts and by brief heating. DFT relaxed 6 of the lowest. The bound state is the lowest that stayed whole, of those and of the reactions' own starts, and a lower one may exist.", "search_for_reactions": "The sorts of reaction were chosen by rule, from the molecule's groups and the face's sites. Each was searched with the potential PET-MAD (PET-MAD-S 1.6, learned from r²SCAN without spin), with D3(BJ) added, from many docked starts at a few sites of each kind and from the lowest poses, by climbing from half-made bonds and by driving them. DFT followed the likeliest paths of the likeliest sorts, going by their tops and by how firmly their products are held. A product is its own path's, and a lower one may lie at another site. A saddle has a negative curvature in DFT, and was followed down on both sides. No barrier was searched for between the gas, the bound state and a path's own start. A lower path, or another reaction altogether, may exist.", "warnings": "The optimiser's points go through the program's interface for dynamics, which can warn of a trajectory's energy whenever the search jumps to an unrelated structure. A real change of electronic state at a given structure shows against its single point, and is then listed as a doubt.", "states": "All of these are r²SCAN+rVV10's, unless a key names another method. An atom's number is its place in the cell, and a bonded neighbour is any atom within about 1.3 times the sum of the covalent radii, which at a saddle can be a mere contact. Energies count from the surface before the step, with any arriving gas far away. An imaginary wavenumber is from DFT's curvature along a direction that the optimiser's model gave, so its size is a lower limit. Where a molecule has no bound empty level, its LUMO is a state of its box. A d band's centre is taken from 10 eV below the Fermi level to 5 eV above. The dipole is the whole cell's, and is positive where its positive end is on top. Lists of vibrations hold the other atoms still, and so can give a smaller imaginary one. Positions are those of the molecule and the atoms that hold it, with the vacuum along +z."}, "known_errors": ["This method's transition states missed our check against measurements: r²SCAN+rVV10 put 18 of 19, mostly of small molecules on silicon and metals, lower against the gas than experiments do, and was off by 0.38 eV on average (76% of their mean size, or 3.7 decades in a rate at 250 °C), and rev-vdW-DF2 by 0.30 eV (59%). A second check judged r²SCAN+rVV10's mean errors by pass marks that we fixed beforehand. Its measurements are mostly of small molecules, and its desorptions mostly of weakly bound ones, near 200 K. The 55 free-energy barriers to desorption from metals were 22% off, mostly too high, which passes, but is no better than guessing one value for all (rev-vdW-DF2 was 30% off, mostly too low, and misses). Without Au and Ag r²SCAN+rVV10's error is 32%, which would miss. The 31 on bare oxides and graphite were 18% off, which passes (rev-vdW-DF2 was 29% off, and misses). The 20 prefactors of desorption were 1.5 decades off, mostly too high, which only just passes, but is no better than guessing one value for all. The 16 free-energy barriers to a first reaction on metals were 26% off, mostly too low, which misses (rev-vdW-DF2 was 26% off, mostly too low, and misses). The 14 free-energy barriers to a layer's decomposition on metals were 51% off, mostly too high, which misses, and is no better than guessing one value for all (rev-vdW-DF2 was 50% off, and misses). The worst was four times too high, in a perfect layer that left its fragments no free site, and 3 more layers gave no value. The 10 chances that a precursor reacts at a collision were 4.2 decades off, too high in 8, which misses, and is no better than guessing one value for all (rev-vdW-DF2 was 4.0 decades off, too high in 8, and misses). About half of those references are our estimates from the dose that saturates a face, whereas the calculation is for its best site. The 12 chances that H₂ or CH₄ reacts at a collision with a metal were 1.6 decades off, too high in 12, which passes (rev-vdW-DF2 was 1.0 decades off, too high in 10, and passes). The 43 full layers' densities were 27% off, which misses. On metals the outcome was right for 42 of 43 molecules that react on heating, and 18 of 27 that leave whole, which misses. Another 5 of its slowest cases hadn't ended. No rate was checked for a precursor of Mo, Ru or Hf, on a native oxide, or for any precursor on a layer.", "In r²SCAN+rVV10, 39 bound states moved by 0.02 eV on average (1% of the binding), and by 0.2 eV at most. The tops of 34 fastest reactions moved by 0.11 eV (11% of the barrier): four were lower by 0.1 to 0.5 eV, and three were higher, the worst by 0.8 and 1.2 eV. Once a slower reaction's top fell by 0.5 eV, which made it the fastest. Both searches share their potentials and their rules for sites, so they can miss the same path.", "Outside the rates, energies are electronic ones, extrapolated to no smearing, with no zero-point, thermal or entropy terms and no spin–orbit coupling. They hold for this slab and coverage, and the slab's size wasn't varied for this case.", "The face is one ideal slab, without steps, defects or impurities other than any that its description names, and it carries one such molecule in each cell.", "These are calculated steps on ideal slabs, and no forecast of whether or where a film grows, even where the methods agree. A rule that we built on such steps called 22 of 50 published cases of selective deposition rightly (44%), where always saying “no selectivity” gets 25."], "binding": {"value": {"quantity": "adsorption energy, which is negative where it binds. With its sign turned it's the barrier to desorption, if none lies in the way of adsorption", "eV": {"r²SCAN+rVV10": -0.6, "optB88-vdW": -0.08, "rev-vdW-DF2": -0.22, "RPBE": 0.44}, "agreement": "The slab's 3 methods with dispersion agree on the sign, and span 0.52 eV, or 87% of r²SCAN+rVV10's value. RPBE, without dispersion, has the opposite sign to r²SCAN+rVV10."}, "relaxed_poses_above_the_lowest_in_r²SCAN+rVV10_eV": "0.00, 0.00, 0.00, 0.03, 0.04, 0.04. These are the relaxations' own energies, before any search for a lower magnetic state.", "held_by": "2 bonds between its Si and the face's Cu and 2 bonds between its H and the face's Cu", "shortest_distances_Å": {"its Si to the face's Cu": 2.35, "its H to the face's Cu": 1.61}, "its_most_stretched_bond": "Si–H, by 14%", "states": {"the surface alone": {"bonded_neighbours_Å": {"Cu49": "9 Cu at 2.50 to 2.52", "Cu52": "9 Cu at 2.50 to 2.52"}, "bader_charges_e": {"Cu49": -0.03, "Cu52": -0.03}, "work_function_eV": 4.93, "d_band_centres_from_the_fermi_level_eV": {"Cu49": -2.64, "Cu52": -2.64}, "dipole_e_Å": 0.0}, "the free molecule": {"bonded_neighbours_Å": {"Si65": "H66 1.48, H68 1.48, H67 1.48, H69 1.48"}, "bader_charges_e": {"Si65": 2.77}, "homo_lumo_gap_eV": {"r²SCAN+rVV10": 8.81}}, "the bound molecule": {"bonded_neighbours_Å": {"Cu49": "H66 1.61, Si65 2.35, 9 Cu at 2.50 to 2.58", "Cu52": "H69 1.61, Si65 2.35, 9 Cu at 2.50 to 2.58", "Si65": "H67 1.49, H68 1.49, H69 1.70, H66 1.70, Cu49 2.35, Cu52 2.35"}, "bader_charges_e": {"Cu49": 0.0, "Cu52": 0.0, "Si65": 2.27, "sum over the atoms from the gas": -0.09}, "work_function_eV": 4.64, "dipole_e_Å": 0.15}}, "vibrations": {"method": "r²SCAN+rVV10, harmonic, with imaginary wavenumbers written as negative", "moving_atoms": "H4Si", "zero_point_energy_less_the_reactants_eV": -0.03, "wavenumbers_per_cm": [2188, 2184, 1455, 1426, 1065, 1023, 891, 787, 571, 532, 347, 257, 230, 148, 57]}, "positions_Å": "Cu49 -0.03 5.84 12.22; Cu52 1.26 3.61 12.22; Si65 0.60 4.72 14.18; H66 -0.24 6.14 13.79; H67 -0.46 4.10 15.03; H68 1.63 5.32 15.06; H69 1.44 3.30 13.79"}, "reactions": [{"sort": "scission of its Si–H bond", "equation": "SiH₄ → SiH₃* + H*", "reacting_bonds": {"where_the_path's_search_began": "with only the ligand brought to a Cu atom bonded to nine Cu", "bonds_to_break": ["Si65–H67"], "pairs_that_the_search_drew_together": ["H67–Cu49"]}, "outcome": "Two saddles were found on the path.", "doubts": ["Some of these results are doubtful; see the notes after them."], "values": [{"quantity": "barrier, from the bound molecule to the highest saddle", "eV": {"r²SCAN+rVV10": 0.01, "optB88-vdW": 0.03, "rev-vdW-DF2": 0.02, "RPBE": 0.03}, "agreement": "The slab's 3 methods with dispersion span 0.02 eV."}, {"quantity": "energy of the highest saddle, from the reactants apart", "eV": {"r²SCAN+rVV10": -0.59, "optB88-vdW": -0.05, "rev-vdW-DF2": -0.19, "RPBE": 0.47}, "agreement": "The slab's 3 methods with dispersion agree on the sign, and span 0.54 eV, or 92% of r²SCAN+rVV10's value. RPBE, without dispersion, has the opposite sign to r²SCAN+rVV10."}, {"quantity": "largest rise to a saddle on the path itself, between the two states that give it in r²SCAN+rVV10", "definition": "The energy of saddle 2 less that of intermediate 1. It's the path's largest rise from a minimum to a later saddle.", "eV": {"r²SCAN+rVV10": 0.11, "optB88-vdW": 0.09, "rev-vdW-DF2": 0.1, "RPBE": 0.1}, "agreement": "The slab's 3 methods with dispersion span 0.02 eV, or 18% of r²SCAN+rVV10's value."}, {"quantity": "reaction energy with all the products on the surface, from the reactants apart", "eV": {"r²SCAN+rVV10": -1.13, "optB88-vdW": -0.57, "rev-vdW-DF2": -0.7, "RPBE": -0.06}, "agreement": "The slab's 3 methods with dispersion agree on the sign, and span 0.56 eV, or 50% of r²SCAN+rVV10's value. RPBE, without dispersion, has the same sign as r²SCAN+rVV10."}], "notes": ["In the potential, 2 of the 43 paths that were found reached the product with no saddle."], "states": [{"state": "the path's start", "is": "a minimum", "energy_eV": -0.6, "lengths_Å": {"Si65–H67": 1.7, "H67–Cu49": 1.61}, "bonded_neighbours_Å": {"Cu49": "H67 1.61, Si65 2.35, 9 Cu at 2.51 to 2.58", "Si65": "H66 1.49, H69 1.49, H68 1.70, H67 1.70, Cu49 2.35, Cu52 2.35", "H67": "Cu49 1.61, Si65 1.70"}, "bader_charges_e": {"Cu49": 0.0, "Si65": 2.27, "H67": -0.51, "sum over the atoms from the gas": -0.09}, "work_function_eV": 4.64, "dipole_e_Å": 0.15, "other_bonds_since_the_reactants": "Cu49–Si65, Cu52–Si65 and Cu52–H68 formed"}, {"state": "saddle 1", "is": "a saddle", "energy_eV": -0.59, "lengths_Å": {"Si65–H67": 1.89, "H67–Cu49": 1.57}, "imaginary_wavenumber_per_cm": 432, "bonded_neighbours_Å": {"Cu49": "H67 1.57, Si65 2.30, 9 Cu at 2.48 to 2.58", "Si65": "H69 1.49, H66 1.49, H68 1.65, H67 1.89, Cu49 2.30, Cu52 2.36", "H67": "Cu49 1.57, Si65 1.89"}, "bader_charges_e": {"Cu49": -0.07, "Si65": 2.13, "H67": -0.33, "sum over the atoms from the gas": -0.1}, "work_function_eV": 4.66, "dipole_e_Å": 0.14, "other_bonds_since_the_reactants": "Cu52–Si65 and Cu52–H68 formed"}, {"state": "intermediate 1", "is": "a minimum", "energy_eV": -1.11, "lengths_Å": {"Si65–H67": 3.31, "H67–Cu49": 1.74}, "bonded_neighbours_Å": {"Cu49": "H67 1.74, 9 Cu at 2.48 to 2.59, Si65 2.51", "Si65": "H66 1.49, H69 1.49, H68 1.58, Cu52 2.39, Cu53 2.39, Cu49 2.51", "H67": "Cu61 1.71, Cu50 1.71, Cu49 1.74"}, "bader_charges_e": {"Cu49": 0.09, "Si65": 1.91, "H67": -0.29, "sum over the atoms from the gas": -0.32}, "work_function_eV": 4.77, "dipole_e_Å": 0.09, "other_bonds_since_the_reactants": "Cu49–Si65, Cu50–H67, Cu52–Si65, Cu52–H68, Cu53–Si65 and Cu61–H67 formed"}, {"state": "saddle 2", "is": "a saddle", "energy_eV": -1.0, "lengths_Å": {"Si65–H67": 2.93, "H67–Cu49": 1.74}, "imaginary_wavenumber_per_cm": 55, "bonded_neighbours_Å": {"Cu49": "H67 1.74, Si65 2.34, 9 Cu at 2.51 to 2.60", "Si65": "H69 1.49, H66 1.49, H68 1.58, Cu49 2.34, Cu52 2.34", "H67": "Cu50 1.69, Cu61 1.73, Cu49 1.74"}, "bader_charges_e": {"Cu49": -0.02, "Si65": 1.96, "H67": -0.29, "sum over the atoms from the gas": -0.28}, "work_function_eV": 4.76, "dipole_e_Å": 0.09, "other_bonds_since_the_reactants": "Cu50–H67, Cu52–Si65, Cu52–H68 and Cu61–H67 formed"}, {"state": "the path's end", "is": "a minimum", "energy_eV": -1.13, "lengths_Å": {"Si65–H67": 3.95, "H67–Cu49": 1.73}, "bonded_neighbours_Å": {"Cu49": "H67 1.73, 9 Cu at 2.48 to 2.59", "Si65": "H69 1.49, H66 1.49, H68 1.58, Cu52 2.40, Cu64 2.41, Cu63 2.45", "H67": "Cu49 1.73, Cu50 1.73, Cu61 1.73"}, "bader_charges_e": {"Cu49": 0.09, "Si65": 1.91, "H67": -0.3, "sum over the atoms from the gas": -0.33}, "work_function_eV": 4.77, "dipole_e_Å": 0.09, "other_bonds_since_the_reactants": "Cu50–H67, Cu52–Si65, Cu52–H68, Cu61–H67, Cu63–Si65 and Cu64–Si65 formed"}], "vibrations_at_its_top": {"method": "r²SCAN+rVV10, harmonic, with imaginary wavenumbers written as negative", "moving_atoms": "H4Si", "zero_point_energy_less_the_reactants_eV": -0.07, "wavenumbers_per_cm": [2185, 2180, 1568, 1382, 1181, 898, 767, 681, 487, 360, 294, 245, 183, 49, -429]}, "positions_Å": {"saddle 1": "Cu49 -0.03 5.85 12.17; Cu52 1.26 3.62 12.24; Si65 0.52 4.80 14.14; H66 -0.58 4.26 14.98; H67 -0.41 6.35 13.61; H68 1.38 3.41 13.88; H69 1.48 5.51 15.03", "the path's end": "Cu49 -0.03 5.85 12.16; Cu50 -1.27 7.99 12.18; Cu52 1.29 3.66 12.25; Cu61 -2.53 5.83 12.17; Cu63 -0.05 1.45 12.16; Cu64 -1.29 3.59 12.17; Si65 -0.04 2.93 14.11; H66 0.28 1.71 14.91; H67 -1.27 6.55 13.13; H68 1.35 3.67 14.03; H69 -0.84 3.82 15.00"}, "notes_on_the_results": {"doubts": ["At saddle 2 none of the step's own bonds is clearly forming or breaking: each is either well beyond a bond's length or little changed by the unstable mode, in which H69 moves most. So it's either a very loose saddle or that of another motion on the way, such as a group's turning. Values that rest on it are this path's, and a better path may lie lower."]}}], "rates": {"about": "Rates are by transition-state theory, from each named method's energies on r²SCAN+rVV10's structures, with a value for each temperature. The spread is the range of the methods' logarithms. rev-vdW-DF2 and optB88-vdW are close kin, so their agreement shows little. Gases are ideal, with their translation, rigid rotation, symmetry number and spin. Calculated vibrations are r²SCAN+rVV10's harmonic ones, of the whole molecule and of the surface's light atoms that it engages. A small imaginary one counts as real, and any under 50 cm⁻¹ is raised to that. Every site is taken to cover 0.2 nm², to match the calculated one, to ignore its neighbours and to trap each molecule that strikes it while it's empty. Desorption follows from that by detailed balance. “At once” marks a constant over kT/h, about 10¹³ s⁻¹, where this theory fails and no spread is given. A reaction's rate is how fast an unreacted site is converted for good, if that were its only reaction. A product can fall back until its by-product leaves, or until a further step uses it up, which is assumed to take a second. Only the time that a site spends unreacted is counted, so a rate can exceed that step's. An H atom that splits off an arriving molecule on a metal is assumed not to return. The rate includes the wait for a molecule, so it can't exceed the collisions, and methods that all reach that limit may still differ on the barrier. Tunnelling, other conformers and a weakly bound molecule's free gliding are left out, so the spread isn't the whole error. These are single steps on an ideal face, and not rates of growth.", "celsius": [150, 250, 350, 450], "gas_pressure_Pa": 10, "log10_collisions_with_a_site_per_second": [4.7, 4.6, 4.6, 4.5], "the_whole_molecule": {"vibrations": "calculated", "entropy_of_adsorption_J_per_mol_K_at_250_C_and_1_bar": -138, "desorption": {"log10_prefactor_per_second_at_250_C": 15.6, "arrhenius_activation_energy_eV_at_250_C": {"r²SCAN+rVV10": 0.58}, "log10_rate_constant_per_second": {"r²SCAN+rVV10": [8.6, 10.0, 10.9, 11.5], "rev-vdW-DF2": ["at once", "at once", "at once", "at once"], "optB88-vdW": ["at once", "at once", "at once", "at once"]}}, "log10_share_of_sites_taken_if_it_did_not_react": {"r²SCAN+rVV10": [-4.0, -5.4, -6.3, -7.0], "rev-vdW-DF2": [-8.6, -9.1, -9.4, -9.6], "optB88-vdW": [-10.1, -10.4, -10.5, -10.6], "spread": [6.1, 5.0, 4.2, 3.6]}}, "reactions": [{"equation": "SiH₄ → SiH₃* + H*", "note": "By r²SCAN+rVV10 at 150 °C its H could return within a second, so its rate holds only if that H is carried off.", "vibrations": "calculated", "over_its_transition_state_from_the_bound_molecule": {"log10_rate_constant_per_second": {"r²SCAN+rVV10": ["at once", "at once", "at once", "at once"], "rev-vdW-DF2": ["at once", "at once", "at once", 13.1], "optB88-vdW": ["at once", 13.0, 13.1, 13.1]}}, "log10_reverse_rate_constant_per_second": {"r²SCAN+rVV10": [6.8, 8.0, 8.8, 9.4], "rev-vdW-DF2": [7.2, 8.3, 9.1, 9.7], "optB88-vdW": [7.1, 8.2, 9.0, 9.6], "spread": [0.4, 0.3, 0.3, 0.3]}, "log10_chance_that_a_colliding_molecule_reacts_before_it_leaves": {"r²SCAN+rVV10": [0.0, 0.0, 0.0, 0.0], "rev-vdW-DF2": [-0.4, -0.7, -0.9, -1.1], "optB88-vdW": [-1.8, -2.0, -2.0, -2.0], "spread": [1.8, 2.0, 2.0, 2.0]}, "log10_rate_per_site_per_second": {"r²SCAN+rVV10": [4.7, 4.6, 4.6, 4.5], "rev-vdW-DF2": [4.3, 3.9, 3.7, 3.5], "optB88-vdW": [2.8, 2.7, 2.6, 2.5], "spread": [1.9, 1.9, 2.0, 2.0]}}]}, "run_times": ["placing of the adsorbate's starts, by geometry alone: 2 s on 4 vCPUs (AMD EPYC).", "relaxations with a learned potential, and not DFT, 2 runs (69 atoms): 1 to 16 s each on one shared H100.", "anneals by molecular dynamics, and relaxations with a learned potential, and not DFT, 2 runs (69 atoms): 27 to 61 s each on one shared H100.", "search for poses with the learned potential PET-MAD-S 1.6.0 and D3 (69 atoms): 708 s on 16 vCPUs (AMD EPYC).", "r²SCAN+rVV10 relaxation, with the learned potential PET-MAD choosing the steps, 8 runs (64 to 69 atoms): 78 to 287 s each on 16 vCPUs (AMD EPYC).", "r²SCAN+rVV10 single point, with a search for lower electronic states, 8 runs (64 to 69 atoms): 416 to 644 s each on 16 vCPUs (AMD EPYC).", "r²SCAN+rVV10 relaxation of a molecule in the DFT code, with the learned potential PET-MAD choosing the steps (5 atoms): 15 s on 8 vCPUs (AMD EPYC).", "r²SCAN+rVV10 single point of a molecule in the DFT code, with a search for lower electronic states (5 atoms): 26 s on 8 vCPUs (AMD EPYC).", "search for the step's paths with the learned potential PET-MAD and D3(BJ) (69 atoms): 2,226 s on 16 vCPUs (AMD EPYC).", "r²SCAN+rVV10 search for saddles and their ends in the DFT code, with the learned potential PET-MAD choosing the steps (69 atoms): 5,567 s on 16 vCPUs (AMD EPYC).", "rev-vdW-DF2 single point of a molecule in the DFT code, with a search for lower electronic states (5 atoms): 15 s on 8 vCPUs (AMD EPYC).", "optB88-vdW single point of a molecule in the DFT code, with a search for lower electronic states (5 atoms): 15 s on 8 vCPUs (AMD EPYC).", "RPBE single point of a molecule in the DFT code, with a search for lower electronic states (5 atoms): 9 s on 8 vCPUs (AMD EPYC).", "rev-vdW-DF2 single point, with a search for lower electronic states, 2 runs (64 to 69 atoms): 240 to 285 s each on 16 vCPUs (AMD EPYC).", "optB88-vdW single point, with a search for lower electronic states, 2 runs (64 to 69 atoms): 184 to 288 s each on 16 vCPUs (AMD EPYC).", "RPBE single point, with a search for lower electronic states, 2 runs (64 to 69 atoms): 170 to 281 s each on 16 vCPUs (AMD EPYC).", "rev-vdW-DF2 single points on 5 structures in the DFT code, with a search for lower electronic states (69 atoms): 1,509 s on 16 vCPUs (AMD EPYC).", "optB88-vdW single points on 5 structures in the DFT code, with a search for lower electronic states (69 atoms): 1,775 s on 16 vCPUs (AMD EPYC).", "RPBE single points on 5 structures in the DFT code, with a search for lower electronic states (69 atoms): 1,314 s on 16 vCPUs (AMD EPYC).", "r²SCAN+rVV10 force constants by finite differences in the DFT code, 3 runs (69 atoms): 899 to 979 s each on 16 vCPUs (AMD EPYC).", "r²SCAN+rVV10 force constants by finite differences in the DFT code (5 atoms): 64 s on 8 vCPUs (AMD EPYC)."]}